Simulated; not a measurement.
{"film": "amorphous In–Zn oxide (In:Zn = 5:1)", "defect": "one added H", "method": "Plane-wave PAW DFT in VASP 6.6.1, with the potentials In_d, Ga_d_GW, Zn, O and H, at 450 eV, in a periodic amorphous cell of about 72 metal atoms, made self-consistent at the one k-point (¼, ¼, ¼). Each run begins with a rough one in PBEsol, which in a charged cell gives a BRMIX warning, as it starts from neutral atoms. Every run is a single point at a structure that r²SCAN relaxed in our DFT code, in a cell that a learned potential had quenched. A defect's structure is a minimum from a search about one site. It needn't be the lowest there, nor its charge the stable one. The cell has one defect for about 100 O, and a uniform background cancels any charge. Its O are matched to the perfect film's by the least movement, which also names any vacant site, and a distance from the defect is from the nearest of that site and its H. r²SCAN and LAK are meta-GGAs, and HSE06 is a screened hybrid. A quadrupole coupling, as NMR sees it, is C_Q = eQV_zz/h, where V_zz is the largest principal value in size of the electric field gradient at the nucleus, with the atoms at rest and no spin. η is that tensor's asymmetry, from 0 to 1, and near 1 the sign of C_Q means little. Q is 2.85783 for ²H, −25.58 for ¹⁷O, 772 for ¹¹⁵In, 107 for ⁷¹Ga and 122 for ⁶⁷Zn, in mb (Pyykkö, Mol. Phys. 116, 1328, 2018), the last good to 8%. The cores are frozen, so their polarisation is left out. The atoms described are any H, any hydroxyl's O, the nearest metal to any H on metal and, where electrons are trapped, the nearby metal or pair of metals whose spheres gain most s electrons in r²SCAN. Beside an H, those must also match the metals that hold the electrons in our DFT code. If that leaves no O or no metal, the most changed one is added, which is that within 4 Å whose 1s level the defect moves most, up or down. In, Ga and Zn count as bonded to O within 2.65, 2.35 and 2.5 Å, and to H within 2.45, 2.2 and 2.25, and H to O within 1.3.", "film's_making": "The film is modelled by 7 cubic, periodic and stoichiometric cells of 174 atoms, with no surface and no hydrogen of their own. A learned potential cooled each from a melt, at 30 K/ps from 1,900 to 700 K, at no pressure. Most compositions were cooled more slowly, but those like this one then tend to crystallise. 1 more of this film's cells was dropped for beginning to crystallise. r²SCAN relaxed the cells to zero pressure, though a cube keeps a shear stress of about 1 GPa, and aged them: it put a vacancy (neutral, and +2) or a proton at each O, or a hydride beside each metal atom, relaxed, undid that and relaxed again, and kept any form that was over 0.04 eV lower with no O–O or metal–metal bond. A wider search can still find lower ones. A sputtered or ALD film isn't made so, and its structure may differ.", "known_errors": "Against PySCF's r²SCAN with all electrons in 11 small molecules, the gradients at In, Ga and Zn were on average 10 to 12% too small with the usual potentials, and 2 to 4% with semicore ones, which free the next s and p shells. With either they were about 4% too small at O, and 3% too large at H. In four cells of amorphous InGaZnO₄, semicore potentials raised In's by 10%, Ga's by 9% and Zn's by 4%. No value here is corrected for that. In five defects' cells with the usual potentials, a cutoff of 600 eV or four k-points moved an element's in r²SCAN by under 1% on average. No larger cell was tried, and no second code has repeated a film.", "lab_check": "Against seven measured couplings of Zn, Ga and O in crystalline oxides and hydroxides, r²SCAN's median miss was 20%, which misses our bar of 15%, LAK's 20% and HSE06's 18%. r²SCAN's were 20 to 26% too small at three Ga, 43% at the one Zn, and up to 17% too large at three O. With semicore potentials, which we tried afterwards, its median miss was 18%. We found none at In or H, or in a film.", "series": "Quadrupole couplings: added H atoms in amorphous In–Zn oxide (In:Zn = 5:1)", "cell": {"name": "cell 7, site 89", "atoms_with_no_defect": "In60 Zn12 O102", "side_Å": 13.26, "film's_density_g/cm³": 6.63}, "charge": "−1", "hydrogen_is": "a hydroxyl", "atoms_within_4_Å_of_the_defect_or_described_below,_by_their_numbers_in_this_cell,_xyz_in_Å": "H 174: 0.00 0.00 0.00; O 111: -0.21 -0.46 0.84; In 26: 0.80 2.17 -0.75; In 17: -2.53 -0.52 0.78; O 127: -2.42 0.32 -1.18; In 4: 1.16 -2.33 0.92; In 52: 0.54 0.34 2.72; O 149: 1.53 -2.06 -1.14; Zn 70: 0.66 -1.53 -2.78; In 44: -1.25 1.37 -2.92; O 128: -2.56 -2.38 -0.46; O 112: 2.42 2.60 0.51; O 143: -0.05 2.26 2.81; O 104: 3.11 -1.60 1.05; O 173: -3.04 1.62 1.23; O 118: 0.37 -1.63 3.27; O 89: -0.54 -3.53 1.04; O 103: 0.55 0.19 -3.68; O 162: -0.23 3.75 0.43; O 158: -2.42 -0.91 2.86", "about_this_form": ["In r²SCAN this form's highest filled level lies over the conduction edge or within 0.3 eV of it, so in a larger cell the band may take its electrons.", "Its H is bonded as at charge +1, and metals nearby trap the two further electrons. Except in Ga-rich films with no In, such forms nearly always lie over their site's form at +1 in HSE06, even with the Fermi level at the conduction edge.", "The film doesn't go back once this defect is undone, so its changes include a lasting rearrangement."], "nuclei": [{"nucleus": "²H of atom 174", "is": "a hydroxyl's H", "neighbours_(and_how_many_O_each_metal_has)": "nearest O at 0.979 and 2.71 Å; its O has In at 2.18 Å (4 O), In at 2.32 Å (6 O), In at 2.32 Å (6 O)", "C_Q_MHz": {"r²SCAN": 0.264, "LAK": 0.262, "HSE06": 0.265}, "η": {"r²SCAN": 0.02, "LAK": 0.02, "HSE06": 0.02}}, {"nucleus": "¹⁷O of atom 111", "is": "a hydroxyl's O", "neighbours_(and_how_many_O_each_metal_has)": "In at 2.18 Å (4 O), In at 2.32 Å (6 O), In at 2.32 Å (6 O); H at 0.979 Å", "from_the_defect_Å": 0.98, "in_the_perfect_film": "In at 2.12 Å (4 O), In at 2.25 Å (5 O), In at 2.25 Å (5 O), In at 2.35 Å (6 O)", "moved_from_there_Å": 0.64, "in_the_perfect_film_in_r²SCAN": {"C_Q_MHz": 1.99, "η": 0.78}, "C_Q_MHz": {"r²SCAN": -5.67, "LAK": -5.83, "HSE06": -5.64}, "η": {"r²SCAN": 0.29, "LAK": 0.27, "HSE06": 0.31}}, {"nucleus": "¹¹⁵In of atom 26", "is": "a metal with a share of the trapped electrons", "neighbours": "O at 2.10, 2.13 and 2.21 Å; nearest metal Zn at 3.01 Å", "from_the_defect_Å": 2.43, "in_the_perfect_film": "O at 2.07, 2.10, 2.21, 2.25 and 2.30 Å; nearest metal Zn at 3.03 Å", "moved_from_there_Å": 0.45, "s_electrons_gained_in_r²SCAN": 0.23, "in_the_perfect_film_in_r²SCAN": {"C_Q_MHz": -271, "η": 0.43}, "C_Q_MHz": {"r²SCAN": -304, "LAK": -318, "HSE06": -327}, "η": {"r²SCAN": 0.79, "LAK": 0.73, "HSE06": 0.77}}], "other_atoms_within_4_Å": {"columns": "the atom (and its neighbours), its distance from the defect in Å, C_Q in MHz in the perfect film in r²SCAN, the same here in r²SCAN, LAK and HSE06, and η here in r²SCAN", "rows": ["In 17 (6 O, was 5 O) 2.70 -266 -223 -221 -236 0.75", "O 127 (In4) 2.71 2.46 -1.68 -1.56 -1.77 0.86", "In 4 (6 O) 2.76 -252 282 280 295 0.78", "In 52 (4 O) 2.79 307 418 414 443 0.57", "O 149 (In2Zn, was In2Zn2) 2.81 1.07 3.35 3.15 3.55 0.68", "Zn 70 (4 O) 3.24 28.6 -23.0 -23.4 -24.0 0.70", "In 44 (5 O) 3.46 -248 -106 -101 -112 0.96", "O 128 (In3Zn) 3.52 -2.32 2.62 2.38 2.85 0.59", "O 112 (In3) 3.59 5.81 4.92 4.47 5.23 0.30", "O 143 (In4) 3.61 -3.33 -3.64 -3.35 -3.87 0.60", "O 104 (In3Zn) 3.65 1.48 1.55 1.45 1.60 0.67", "O 173 (In4, was In3) 3.66 3.73 -0.92 -0.93 -0.87 0.80", "O 118 (In4) 3.67 4.49 4.00 3.73 4.22 0.55", "O 89 (In3, was In4) 3.72 1.97 4.56 4.29 4.76 0.48", "O 103 (In2Zn2) 3.72 4.34 2.26 2.17 2.39 0.21", "O 162 (In4) 3.78 2.54 2.11 1.91 2.36 0.73", "O 158 (In2Zn) 3.86 -3.31 2.31 2.18 2.49 0.74"]}, "run_times": ["r²SCAN ground state, with core levels and field gradients, in VASP, 2 runs (174 to 175 atoms): 468 to 610 s each on 16 vCPUs (AMD EPYC, Intel Xeon).", "LAK ground state, with core levels and field gradients, in VASP (175 atoms): 1,129 s on 16 vCPUs (AMD EPYC).", "HSE06 ground state, with core levels and field gradients, in VASP (175 atoms): 2,691 s on 16 vCPUs (Intel Xeon)."]}